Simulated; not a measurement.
{"formula": "Sr2Cu2NpSe5", "space_group": "C2/m", "property": "band gap", "method": {"name": "HSE06, without phonons or spin–orbit coupling", "program": "dft", "known_error": "We have no test on such magnets, and in our tests on four magnetic dioxides of actinides HSE06 missed the measured gap by 0.3 eV on average."}, "notes": ["Whether the gap is direct is judged in the zone of the magnetic cell, which is twice as large as the crystal's primitive cell and folds its bands.", "HSE06 with spin–orbit coupling isn't set up here for magnets.", "Spin–orbit coupling, which is left out, splits a partly filled f shell, and may change this gap markedly.", "The remaining notes are on the crystal's structure and ground state.", "A partly filled 5f shell has several states in r²SCAN, and a calculation can end in one that is up to 0.1 eV per atom above the lowest, with another gap and another ranking of the magnetic orders.", "The ground state's moments on neptunium are the spins alone, without the orbital moments that spin–orbit coupling brings. The real moments on neptunium, and their order, may be quite different, or they may vanish.", "r²SCAN puts the filled 5f levels of neptunium too high and the empty ones too low, so the real gap may be much wider than r²SCAN's.", "r²SCAN+rVV10 can choose the wrong magnetic order, or give one to a crystal that really has none."], "values": {"band_gap_eV": 1.29, "gap_type": "indirect", "least_direct_gap_eV": 1.37, "band_gap_with_spin_orbit_eV": null}, "structure": {"cell": {"a": 13.534, "b": 4.125, "c": 9.609, "beta": 116.27}, "sites": [["Sr", "4i", 0.171, 0, 0.7001], ["Cu", "4i", 0.4423, 0, 0.7061], ["Np", "2a", 0, 0, 0], ["Se", "2d", 0, 0.5, 0.5], ["Se", "4i", 0.1581, 0, 0.3117], ["Se", "4i", 0.3796, 0, 0.0669]], "relaxed_in": "r²SCAN+rVV10", "starting_structure": "a guess, made by putting other elements into a structure that a learned potential had relaxed, and scaling its cell"}, "ground_state": {"method": "r²SCAN+rVV10", "program": "dft", "energy_above_hull_meV_per_atom": 0, "band_gap_eV": 0.58, "band_gap_with_spin_orbit_eV": 0.59, "magnetic_order": "antiferromagnetic"}, "run_times": {"this_property": ["HSE06 single point with band energies, 2 runs (20 atoms, 18 k-points, bands at 7 k-points, spin-polarised): 21 to 55 min each on 16 vCPUs.", "PBEsol+U single point, 2 runs (20 atoms, 8 k-points, spin-polarised): 2.4 to 3.0 min each on 4 vCPUs (Intel Xeon).", "PBEsol+U search for the lowest filling of the orbitals (20 atoms, 8 k-points, spin-polarised, light settings): 18 min on 4 vCPUs (Intel Xeon).", "Together these used 22 vCPU-hours."]}}